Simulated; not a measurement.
{"formula": "Ti2MnNiIr2Ga2", "space_group": "P-4m2", "property": "magnetic ground state among collinear orders", "method": {"name": "r²SCAN", "program": "dft", "known_error": "On metals of V to Ni other than oxides and halides in our tests, it told rightly whether a magnet has a net moment or is an antiferromagnet in 82 of 96, made strong magnets' net moments 14% too large on average, and gave moments to 13 of 22 that have no magnetic order. Its competing phases and elements may have used any of our builds. Put on one zero, their energies agreed within 0.13 meV per atom in nine of ten, but about one magnetic run in fifty ended in another state."}, "notes": ["The moments are spins alone, and a site's is that within a sphere whose radius is about 0.4 of its atom's shortest bond.", "A label such as Ir1 counts that element's sites, in the structure's order.", "The values with spin–orbit coupling rest on a further run, with no atom moved and the spins started along c. All the others leave it out.", "The polarisation is averaged over about 0.1 eV.", "Moments that are too large can reverse the polarisation's sign, as they do in iron.", "In our tests r²SCAN made most magnetic metals' net moments too large, a few by over half. A weak moment can be several times too large, and even a large one may not be real."], "caution": "Some of these results are doubtful; see the notes after them.", "structure": {"cell": {"a": 4.011, "c": 6.924}, "sites": [["Ti", "2g", 0, 0.5, 0.2606], ["Mn", "1a", 0, 0, 0], ["Ni", "1c", 0.5, 0.5, 0.5], ["Ir", "1b", 0.5, 0.5, 0], ["Ir", "1d", 0, 0, 0.5], ["Ga", "2g", 0, 0.5, 0.7435]], "relaxed_in": "r²SCAN", "starting_structure": "a calculated one from the Open Quantum Materials Database"}, "values": {"magnetic_order": "ferrimagnetic", "kind_of_order_is_decided_in_this_method": true, "net_moment_μB_per_formula_unit": 2.56, "magnetisation_T": 0.27, "site_moments_μB": {"Ti": -0.18, "Mn": 3.44, "Ni": -0.56, "Ir1": 0.14, "Ga": -0.03}, "spin_polarisation_at_fermi_level_percent": 0, "with_spin_orbit": {"sizes_of_spin_moments_μB": {"Ti": 0.18, "Mn": 3.44, "Ni": 0.56}, "net_spin_moment_μB_per_formula_unit": 2.56}, "without_it_on_the_same_k_points": {"sizes_of_spin_moments_μB": {"Ti": 0.18, "Mn": 3.44, "Ni": 0.56}, "net_spin_moment_μB_per_formula_unit": 2.56}, "list_of_orders": [{"order": "parallel spins on Mn with Ni opposed", "energy_meV_per_magnetic_atom": 0}, {"order": "spins opposed in half of the Mn–Mn pairs at 4.01 Å and all at 6.92 Å", "energy_meV_per_magnetic_atom": 20}, {"order": "spins opposed in half of the Mn–Mn pairs at 4.01 Å and none at 6.92 Å", "energy_meV_per_magnetic_atom": 23}, {"order": "spins opposed in 1/4 of the Mn–Mn pairs at 4.01 Å and none at 6.92 Å", "energy_meV_per_magnetic_atom": 26}, {"order": "spins opposed in all of the Mn–Mn pairs at 4.01 Å and none at 6.92 Å", "energy_meV_per_magnetic_atom": 43}]}, "ground_state": {"method": "r²SCAN", "program": "dft", "energy_above_hull_meV_per_atom": 44}, "notes_on_the_results": {"notes": ["By their coarse meshes of k-points, the list's energies can be several meV off.", "The crystal's relaxation moved far from the starting structure.", "Spins are parallel out to 4.01 Å, and opposed in all of the Mn–Ni pairs at 4.48 Å and in none of the Mn–Mn pairs at 5.67 Å.", "This is the lowest state found from 12 collinear starts. The list's distances and energies, per Mn or Ni atom, are from rougher runs with fewer k-points, on the structure relaxed from parallel spins. With the two compared states relaxed and with the full k-points, the best other state whose large spins aren't parallel lies 17.7 meV per Mn or Ni atom higher. The list leaves out further states, from +31 up."]}}